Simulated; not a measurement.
{"formula": "Ba2Sr3Ca4", "space_group": "C2/m", "property": "Bader charges", "method": {"name": "r²SCAN, with Bader's analysis of the density", "program": "our DFT code", "known_error": "In our tests on over 100 crystals, our DFT code's and VASP's mean charges of an element differed by 0.01 e in the median, and by about 0.3 e at most, in perchlorates, where our DFT code's match a calculation with all the electrons."}, "notes": ["Sites are numbered by element in the order of the structure's list, and are given only where an element's atoms differ by 0.05 e or more.", "A Bader charge is not an oxidation state: in a salt it's usually smaller, and in an alloy it also counts how the atoms share the space.", "Our own script averages the atoms' charges, and gives any maximum of the density on a bond between two like atoms of a non-metal or metalloid to those atoms.", "Electrons between the atoms, as in an electride, count as an atom's unless the density has a maximum there."], "caution": "The crystal's structure or ground state is in some doubt; see the notes after the results.", "values": {"mean_charges_e": {"Ba": 0.52, "Sr": 0.48, "Ca": -0.62}, "charges_of_unlike_sites_e": {"Sr1": 0.61, "Sr2": 0.41, "Ca1": -0.48, "Ca2": -0.76}, "mean_basin_volumes_Å3": {"Ba": 47.5, "Sr": 43.2, "Ca": 61.4}}, "structure": {"cell": {"a": 18.077, "b": 5.835, "c": 9.402, "beta": 108.56}, "sites": [["Ba", "4i", 0.3347, 0, 0.9935], ["Sr", "2a", 0, 0, 0], ["Sr", "4i", 0.1091, 0, 0.6545], ["Ca", "4i", 0.2226, 0, 0.3492], ["Ca", "4i", 0.44, 0, 0.6569]], "relaxed_in": "r²SCAN", "starting_structure": "a calculated one from the Alexandria database"}, "ground_state": {"method": "r²SCAN", "program": "our DFT code", "energy_above_hull_meV_per_atom": 42, "magnetic_order": "none"}, "notes_on_the_results": {"notes": ["The remaining notes are on the crystal's structure and ground state.", "The crystal's relaxation moved far from the starting structure."]}, "run_times": {"this_property": ["Our DFT code, r²SCAN single point with Bader charges (9 atoms, 225 k-points): 15 s on 16 vCPUs (AMD EPYC)."]}}